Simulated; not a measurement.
{"formula": "Co2CuGe", "space_group": "I4/mmm", "property": "electric field gradients and quadrupole couplings", "method": {"name": "r²SCAN", "program": "dft", "known_error": "In our tests on 74 crystals, none a known magnet or with a U, 83 quadrupole couplings lay typically 10% from the measured ones, but small ones can be far off, and in four salts with nearly degenerate d orbitals Fe's Mössbauer splittings were mostly 1.6 to 3 times too large."}, "notes": ["The gradients are for atoms at rest. Vzz is the tensor's principal value of largest size. A coupling is the size of eQVzz/h, for the isotope's tabulated quadrupole moment Q (Stone, IAEA, INDC(NDS)-0833, 2021).", "The gradients are those of the magnetic state, whose order, uneven filling of the orbitals or slight distortion can give a site a gradient or an asymmetry that the structure's symmetry forbids. Where it makes a site's atoms differ, the largest is given. An NQR line leaves out the hyperfine field of that order, which would split it.", "The remaining notes are on the crystal's structure and ground state.", "r²SCAN puts the magnetic metals Cr, Fe and Co too low in energy beside many of their compounds, so one that has been made can seem unstable, most of all where that element is among its competing phases.", "r²SCAN can give a metal moments that are too large, or that the real one lacks, and can choose the wrong order."], "caution": "Some of these results are doubtful; see the notes after them.", "values": {"sites": {"Co": {"Vzz_1e21_V_per_m2": 1.69, "asymmetry": 0.0, "isotope": "59Co", "quadrupole_coupling_size_MHz": 17.1, "highest_NQR_line_MHz": 3.67}, "Cu": {"Vzz_1e21_V_per_m2": -0.53, "asymmetry": 0.0, "Vzz_axis": "along c", "isotope": "63Cu", "quadrupole_coupling_size_MHz": 2.81, "highest_NQR_line_MHz": 1.41}, "Ge": {"Vzz_1e21_V_per_m2": -1.39, "asymmetry": 0.0, "isotope": "73Ge", "quadrupole_coupling_size_MHz": 6.57, "highest_NQR_line_MHz": 1.09}}}, "structure": {"cell": {"a": 3.92, "c": 5.914}, "sites": [["Co", "4d", 0, 0.5, 0.25], ["Cu", "2a", 0, 0, 0], ["Ge", "2b", 0, 0, 0.5]], "relaxed_in": "r²SCAN", "starting_structure": "a calculated one from the Alexandria database"}, "ground_state": {"method": "r²SCAN", "program": "dft", "energy_above_hull_meV_per_atom": 113, "magnetic_order": "antiferromagnetic"}, "notes_on_the_results": {"notes": ["By Löwdin's projections, Cu's d orbitals hold 9.72 electrons, and dxy + dx²−y² − (dxz + dyz)/2 − dz² is 0.00, with z along the axis of Vzz. These counts move charge from anions to cations, so they compare only between sites with like neighbours, and to about 0.03 electron. A positive imbalance makes Vzz more positive, but uneven p orbitals, which aren't counted, often outweigh it.", "At Co and Ge, a coarser mesh of k-points may change the gradient by up to a quarter, or by 0.04 × 10²¹ V/m² where it is small.", "The remaining notes are on the crystal's structure and ground state.", "The crystal's relaxation began in space group Fm-3m with 4 atoms in the primitive cell, and didn't keep that symmetry."]}, "run_times": {"this_property": ["r²SCAN single point with electric field gradients, 2 runs (8 atoms, spin-polarised): 25 s (2,016 k-points) and 91 s (4,356 k-points) on 16 vCPUs (AMD EPYC).", "r²SCAN single point (8 atoms, 972 k-points, spin-polarised): 1.8 min on 4 vCPUs (AMD EPYC).", "Together these used 38 vCPU-minutes."]}}